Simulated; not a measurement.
{"formula": "ZrZnGa", "space_group": "P-6m2", "property": "electric field gradients and quadrupole couplings", "method": {"name": "r²SCAN", "program": "dft", "known_error": "In our tests on 74 crystals, 83 quadrupole couplings of various elements lay typically 10% from the measured ones, and within 25% four times in five, though small ones can be far off."}, "notes": ["The gradients are for atoms at rest. Vzz is the tensor's principal value of largest size. A coupling is the size of eQVzz/h, for the isotope's tabulated quadrupole moment Q (Stone, IAEA, INDC(NDS)-0833, 2021)."], "caution": "Some of these results are doubtful; see the notes after them.", "structure": {"cell": {"a": 4.254, "c": 3.266}, "sites": [["Zr", "1a", 0, 0, 0], ["Zn", "1d", "1/3", "2/3", 0.5], ["Ga", "1f", "2/3", "1/3", 0.5]], "relaxed_in": "r²SCAN", "starting_structure": "a calculated one from the Alexandria database"}, "values": {"sites": {"Zr": {"Vzz_1e21_V_per_m2": -9.38, "asymmetry": 0.0, "isotope": "91Zr", "quadrupole_coupling_size_MHz": 39.9, "highest_NQR_line_MHz": 12.0}, "Zn": {"Vzz_1e21_V_per_m2": 2.22, "asymmetry": 0.0, "isotope": "67Zn", "quadrupole_coupling_size_MHz": 6.54, "highest_NQR_line_MHz": 1.96}, "Ga": {"Vzz_1e21_V_per_m2": 6.21, "asymmetry": 0.0, "Vzz_axis": "along c", "isotope": "69Ga", "quadrupole_coupling_size_MHz": 25.7, "highest_NQR_line_MHz": 12.8}}}, "ground_state": {"method": "r²SCAN", "program": "dft", "energy_above_hull_meV_per_atom": 11, "magnetic_order": "none"}, "notes_on_the_results": {"notes": ["By Löwdin's projections, Ga's p orbital along the axis of Vzz holds 0.84 electrons, and the two across it 1.04 each on average. These counts move charge from anions to cations, so they compare only between sites with like neighbours, and to about 0.03 electron. In our tests an imbalance of under 0.2 electron followed the gradient poorly.", "At Zr and Zn, a coarser mesh of k-points may change the gradient by up to a quarter, or by 0.04 × 10²¹ V/m² where it is small.", "The remaining notes are on the crystal's structure and ground state.", "The crystal lies 11 meV per atom above another structure of this formula, one built by analogy with a form of NpZnGa, in space group Pnma."]}, "run_times": {"this_property": ["r²SCAN single point with electric field gradients (3 atoms, 22,984 k-points): 19 s on 16 vCPUs (AMD EPYC).", "r²SCAN single point with electric field gradients (3 atoms, 9,025 k-points): 26 s on 4 vCPUs (AMD EPYC).", "r²SCAN single point (3 atoms, 5,120 k-points): 21 s on 4 vCPUs (AMD EPYC).", "Together these used 8.2 vCPU-minutes."]}}